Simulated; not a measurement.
{"formula": "K5AgCl6", "space_group": "C2/m", "property": "Bader charges", "method": {"name": "r²SCAN+rVV10, with Bader's analysis of the density", "program": "our DFT code", "known_error": "In our tests on over 100 crystals, our DFT code's and VASP's mean charges of an element differed by 0.01 e in the median, and by about 0.3 e at most, in perchlorates, where our DFT code's match a calculation with all the electrons."}, "notes": ["A Bader charge is not an oxidation state: in a salt it's usually smaller, and in an alloy it also counts how the atoms share the space.", "Our own script averages the atoms' charges, and gives any maximum of the density on a bond between two like atoms of a non-metal or metalloid to those atoms.", "The remaining notes are on the crystal's structure and ground state.", "r²SCAN+rVV10 puts Cu's and Ag's filled d levels too high, so such a compound's gap is typically 1 to 2 eV too narrow, and can close."], "values": {"mean_charges_e": {"K": 0.84, "Ag": 0.62, "Cl": -0.81}, "mean_basin_volumes_Å3": {"K": 20.8, "Ag": 21.7, "Cl": 35.7}}, "structure": {"cell": {"a": 7.469, "b": 12.961, "c": 7.455, "beta": 109.49}, "sites": [["K", "2a", 0, 0, 0], ["K", "4g", 0, 0.3308, 0], ["K", "4h", 0, 0.1664, 0.5], ["Ag", "2d", 0, 0.5, 0.5], ["Cl", "4i", 0.2692, 0, 0.735], ["Cl", "8j", 0.2628, 0.1574, 0.2609]], "relaxed_in": "r²SCAN+rVV10", "starting_structure": "a calculated one from the Alexandria database"}, "ground_state": {"method": "r²SCAN+rVV10", "program": "our DFT code", "energy_above_hull_meV_per_atom": 25, "magnetic_order": "none"}, "run_times": {"this_property": ["Our DFT code, r²SCAN+rVV10 single point with Bader charges (12 atoms, 5×5×5 k-mesh): 11 s on 16 vCPUs (Intel Xeon)."]}}